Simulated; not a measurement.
{"formula": "ZrNbO4", "space_group": "C2/m", "property": "surface energy and band edges", "of": {"face": "(0 1 0)", "termination": "ZrNbO4, with ZrNbO4 at 1.94 Å beneath it as cut"}, "method": {"name": "r²SCAN on a slab, with HSE06 for the band edges that are marked so", "program": "dft", "known_error": "In our tests on ten faces, ionisation energies were on average 0.4 eV off in HSE06 and 0.8 in r²SCAN, and up to 1.1 and 1.7 too low (MgO), and seven faces' affinities 0.3 and 0.4 eV off on average, and up to 0.9 and 1.2; the surface energy is untested."}, "notes": ["The band edges are the crystal's own, and leave out the face's states in the gap.", "The cut breaks 4.6 Nb–O (2.00 Å) and 4.6 Zr–O (2.07 Å) bonds per nm², for the two new faces together.", "The slab is bare and stoichiometric. A learned potential (PET-OMat) chose its cut and starting positions, from which r²SCAN relaxed it, with its middle held. A reconstruction may have been missed."], "caution": "Some of these results are doubtful; see the notes after them.", "values": {"surface_energy_J_per_m2": 0.93, "ionisation_energy_eV": 4.03, "electron_affinity_eV": 3.73, "ionisation_energy_hse06_eV": 4.51, "electron_affinity_hse06_eV": 3.4, "filled_surface_states_above_valence_top_eV": 0.32, "tensile_surface_stress_averaged_over_directions_N_per_m": 2.7, "outer_atoms_move_out_from_slab_middle_A": {"O": {"least": -0.01, "greatest": 0.52}, "Zr": 0.01, "Nb": -0.15}}, "structure": {"cell": {"a": 13.451, "b": 3.884, "c": 6.87, "beta": 110.43}, "sites": [["Zr", "4i", 0.1924, 0, 0.2674], ["Nb", "4i", 0.0924, 0, 0.6643], ["O", "4i", 0.0561, 0, 0.334], ["O", "4i", 0.1416, 0, 0.9729], ["O", "4i", 0.2578, 0, 0.6501], ["O", "4i", 0.3732, 0, 0.3351]], "relaxed_in": "r²SCAN", "starting_structure": "a calculated one from the Open Quantum Materials Database", "slab": {"atoms": 108, "thickness_A": 17.5, "surface_cell": {"a": 6.87, "b": 12.79, "gamma": 80.2}}}, "ground_state": {"method": "r²SCAN", "program": "dft", "energy_above_hull_meV_per_atom": 110, "magnetic_order": "none"}, "notes_on_the_results": {"notes": ["The surface energy isn't converged with thickness: a thinner slab gives 0.84 J/m².", "The remaining notes are on the crystal's structure and ground state.", "Another structure of this formula, one from the Materials Project in space group C2/c, lies 30 meV per atom below the crystal.", "In r²SCAN, a gap as narrow as this crystal's is often half the real one, or less."]}, "run_times": {"this_property": ["The learned potential PET-OMat, first guess at the structure, which DFT may not use (12 atoms): 12 s on 4 vCPUs (AMD EPYC).", "The learned potential PET-OMat, screening and relaxations of candidate slabs, 3 runs (at most 128 atoms): from 57 s (1 face) to 8.6 min (15 faces) on 16 vCPUs (AMD EPYC), summing to 11 min.", "r²SCAN relaxation in a fixed cell, 8 runs (cell with vacuum): from 21 s (24 atoms, 36 k-points, 7 steps) to 2.3 min (108 atoms, 8 k-points, 9 steps) on 16 vCPUs, summing to 7.7 min.", "r²SCAN single point, 6 runs: from 17 s (24 atoms, 18 k-points, cell with vacuum) to 2.6 min (12 atoms, 1,232 k-points) on 4 vCPUs, summing to 7.4 min.", "r²SCAN single point, 5 runs: from 20 s (12 atoms, 1,232 k-points) to 97 s (36 atoms, 112 k-points, cell with vacuum) on 16 vCPUs, summing to 3.5 min.", "r²SCAN single point (108 atoms, 15 k-points, cell with vacuum): 4 s on one H100 GPU.", "HSE06 single point with band energies (12 atoms, 108 k-points, bands at 2 k-points): 61 s on 16 vCPUs (Intel Xeon).", "r²SCAN single point with band energies, 2 runs (12 atoms, bands at 1 k-point): 7 s (108 k-points) and 28 s (135 k-points) on 4 vCPUs (AMD EPYC).", "r²SCAN single point with band energies (108 atoms, 15 k-points, bands at 17 k-points, cell with vacuum): 2.8 min on 16 vCPUs (Intel Xeon).", "HSE06 single point, 3 runs (cell with vacuum): from 65 s (24 atoms, 18 k-points) to 4.1 min (72 atoms, 6 k-points) on 16 vCPUs (Intel Xeon), summing to 6.5 min.", "Together these used 9.1 vCPU-hours and 4 s of an H100.", "These runs were for 3 cuts of its faces together."]}}